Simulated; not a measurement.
{"formula": "NiPdS4", "space_group": "C2/c", "property": "orbital make-up of the electronic states", "method": {"name": "r²SCAN+rVV10, with Löwdin's projections of the states", "program": "our DFT code", "known_error": "In our tests on 61 crystals, our DFT code and VASP agreed within 0.05 eV on a centre and 1 point on a share nine times in ten, but another choice of orbitals often changes a share by 10 to 60% of itself, and typically moves a centre by 0.1 eV, or by 0.3 for an early metal's d and 0.7 for a metal's p."}, "notes": ["Our DFT code projects the states on free atoms' orbitals, made orthogonal by Löwdin's method, and our own script averages over energy, so counts and shares are approximate.", "A shell's centre is the mean energy of the middle 80% of its filled states, over all its element's atoms, and its marks are the means around their 10% and 90% points. Its count includes its share of the bonds, so a formally empty shell has one too.", "Energies are from the Fermi level, and states are counted down to −12 eV, or −17 for S 3p. A shell may have gaps between its marks, so its centre is a mean and needn't be a level. Weight in a distant band can pull a mark far out, and the centre too.", "Densities of states are of both spins, and are converged to about 5%, except beside narrow peaks and in dips. Those at the Fermi level are averaged over about 0.1 eV, so beside a steep edge they take in its tail.", "The rest of the states lies in shells that aren't named, such as most elements' outer s, or in no orbital, as between the atoms. Most metals' empty p shells aren't projected on, so their neighbours' counts and shares take in part of that weight."], "caution": "The crystal's structure or ground state is in some doubt; see the notes after the results.", "structure": {"cell": {"a": 12.262, "b": 7.269, "c": 5.463, "beta": 115.7}, "sites": [["Ni", "4c", 0.25, 0.25, 0], ["Pd", "4e", 0, 0.2788, 0.25], ["S", "8f", 0.0696, 0.1884, 0.9457], ["S", "8f", 0.197, 0.3299, 0.5705]], "relaxed_in": "r²SCAN+rVV10", "starting_structure": "a calculated one from the Alexandria database"}, "values": {"filled_shells": {"Ni 3d": {"electrons_per_atom": 8.7, "centre_eV": -2.14, "lower_mark_eV": -4.6, "upper_mark_eV": -0.8}, "Pd 4d": {"electrons_per_atom": 8.9, "centre_eV": -3.48, "lower_mark_eV": -6.2, "upper_mark_eV": -1.6}, "S 3p": {"electrons_per_atom": 4.3, "centre_eV": -4.71, "lower_mark_eV": -8.2, "upper_mark_eV": -1.4}}, "states_at_the_fermi_level_per_eV_per_atom": 0.066, "mean_states_per_eV_per_atom_in_ranges_from_the_fermi_level": {"−1.5 to 0 eV": 0.6, "−0.3 to 0 eV": 0.08, "0 to 0.3 eV": 0.12, "0 to 1.5 eV": 0.38}, "shares_at_the_fermi_level_percent": {"S 3p": 44, "Ni 3d": 43, "Pd 4d": 6, "the rest": 7}, "states_at_the_fermi_level_per_eV_per_atom_of_its_element": {"Ni 3d": 0.17, "Pd 4d": 0.023, "S 3p": 0.044}}, "ground_state": {"method": "r²SCAN+rVV10", "program": "our DFT code", "energy_above_hull_meV_per_atom": 138, "magnetic_order": "none"}, "notes_on_the_results": {"notes": ["Within 1.5 eV of the Fermi level the density of states, per eV and atom and averaged over about 0.1 eV, is highest (1.19) at −1.00 eV. It stays above half of that from −1.18 to −0.63 eV. Within 1.5 eV of the Fermi level it is lowest (0.054) at −0.05 eV.", "The remaining notes are on the crystal's structure and ground state.", "The crystal's relaxation moved far from the starting structure.", "The ground state's bands, in r²SCAN+rVV10, touch or overlap only slightly, and that functional can close a real gap."]}, "run_times": {"this_property": ["Our DFT code, r²SCAN+rVV10 single point with density of states (12 atoms, 252 k-points, 1,694-point k-mesh for the density of states): 49 s on 16 vCPUs (AMD EPYC)."]}}